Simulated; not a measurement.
{"series": "on hydroxylated anatase TiO₂(001), with 4.7 terminal OH per nm²: a precursor of Si binds at O–H and loses NMe₂ as HNMe₂", "what_changes": "the rest of the precursor", "about": "These values are gathered from the members' own records, and the series may have further members that aren't given here. A pair of members is compared in the methods that have both. The methods disagree on it if two put it in opposite orders, each by more than any stated margin, and it's otherwise too close to tell if one is within that margin. Signs are counted likewise. A percentage is null where the mean size is within the margin. Agreement between methods doesn't show that they're right.", "quantities": [{"quantity": "the barrier from the lowest earlier minimum on the surface to the saddle, in eV", "methods_and_checks": ["Plane-wave PAW DFT on slabs in the DFT code, with no zero-point terms. A learned potential proposed the structures, r²SCAN+rVV10 converged them, and any other method is a single point on those. This sort of step missed our check against measurements. Against 4 measured apparent activation energies, of silanes with silica's OH and of water with Al–CH₃, with zero-point terms added, r²SCAN+rVV10 was off by 0.27 eV on average (31% of their mean size), and too low in 2. On the same structures the error was 0.26 eV (30%) in HSE06-D3(BJ), 0.28 eV (33%) in rev-vdW-DF2, 0.48 eV (56%) in RPBE. Of 5 differences over 0.3 eV between those cases, r²SCAN+rVV10 had the right sign in 3, and was off by 0.45 eV (55%) on average. One reference was measured in supercritical CO₂, and one is our slope through two measured rates. No barrier of a metal precursor, or on a nitride, was checked. As a rough test of energies, one molecule's ligand exchanges in r²SCAN+rVV10 released this share of a whole cycle's measured heat, which includes the film's condensation: 72% for Al₂O₃. RPBE has no dispersion term, so can put a state that dispersion binds, as it does a large adsorbed molecule, far too high. The methods' agreement is therefore also counted without it."], "members": [{"member": "SiH(NMe₂)₃", "note": "Its own record lists a doubt. Its path starts with one bond already parted, for which no saddle was located.", "r²SCAN+rVV10": 0.38, "HSE06-D3(BJ)": 0.41, "rev-vdW-DF2": 0.44, "RPBE": 0.86}, {"member": "SiMe₃(NMe₂)", "note": "Its own record lists a doubt. Its path starts with one bond already parted, for which no saddle was located.", "r²SCAN+rVV10": 0.79, "HSE06-D3(BJ)": 0.86, "rev-vdW-DF2": 0.85, "RPBE": 1.24}], "agreement": {"margin": 0.03, "all methods but RPBE": {"on_each_member's_sign": {"agree": 2, "disagree": 0}, "on_each_pair's_order": {"agree": 1, "disagree": 0}}, "all methods": {"on_each_member's_sign": {"agree": 2, "disagree": 0}, "on_each_pair's_order": {"agree": 1, "disagree": 0}}, "HSE06-D3(BJ) against r²SCAN+rVV10": {"on_each_member's_sign": {"agree": 2, "disagree": 0}, "on_each_pair's_order": {"agree": 1, "disagree": 0}, "mean_difference": 0.05, "mean_absolute_difference_as_percent_of_the_mean_size": 8.5, "mean_absolute_difference_in_changes_between_members_as_percent_of_their_mean_size": 9.8}, "rev-vdW-DF2 against r²SCAN+rVV10": {"on_each_member's_sign": {"agree": 2, "disagree": 0}, "on_each_pair's_order": {"agree": 1, "disagree": 0}, "mean_difference": 0.06, "mean_absolute_difference_as_percent_of_the_mean_size": 10.3, "mean_absolute_difference_in_changes_between_members_as_percent_of_their_mean_size": 0.0}, "RPBE against r²SCAN+rVV10": {"on_each_member's_sign": {"agree": 2, "disagree": 0}, "on_each_pair's_order": {"agree": 1, "disagree": 0}, "mean_difference": 0.465, "mean_absolute_difference_as_percent_of_the_mean_size": 79.5, "mean_absolute_difference_in_changes_between_members_as_percent_of_their_mean_size": 7.3}}}, {"quantity": "the largest rise on the whole way from the reactants to the products, any desorption included, in eV", "methods_and_checks": ["Plane-wave PAW DFT on slabs in the DFT code, with no zero-point terms. A learned potential proposed the structures, r²SCAN+rVV10 converged them, and any other method is a single point on those. This sort of step missed our check against measurements. Against 4 measured apparent activation energies, of silanes with silica's OH and of water with Al–CH₃, with zero-point terms added, r²SCAN+rVV10 was off by 0.27 eV on average (31% of their mean size), and too low in 2. On the same structures the error was 0.26 eV (30%) in HSE06-D3(BJ), 0.28 eV (33%) in rev-vdW-DF2, 0.48 eV (56%) in RPBE. Of 5 differences over 0.3 eV between those cases, r²SCAN+rVV10 had the right sign in 3, and was off by 0.45 eV (55%) on average. One reference was measured in supercritical CO₂, and one is our slope through two measured rates. No barrier of a metal precursor, or on a nitride, was checked. As a rough test of energies, one molecule's ligand exchanges in r²SCAN+rVV10 released this share of a whole cycle's measured heat, which includes the film's condensation: 72% for Al₂O₃. RPBE has no dispersion term, so can put a state that dispersion binds, as it does a large adsorbed molecule, far too high. The methods' agreement is therefore also counted without it."], "members": [{"member": "SiH(NMe₂)₃", "note": "Its own record lists a doubt. Its path starts with one bond already parted, for which no saddle was located.", "r²SCAN+rVV10": 0.38, "HSE06-D3(BJ)": 0.41, "rev-vdW-DF2": 0.44, "RPBE": 0.86}, {"member": "SiMe₃(NMe₂)", "note": "Its own record lists a doubt. Its path starts with one bond already parted, for which no saddle was located.", "r²SCAN+rVV10": 0.79, "HSE06-D3(BJ)": 0.86, "rev-vdW-DF2": 0.85, "RPBE": 1.24}], "agreement": {"margin": 0.03, "all methods but RPBE": {"on_each_member's_sign": {"agree": 2, "disagree": 0}, "on_each_pair's_order": {"agree": 1, "disagree": 0}}, "all methods": {"on_each_member's_sign": {"agree": 2, "disagree": 0}, "on_each_pair's_order": {"agree": 1, "disagree": 0}}, "HSE06-D3(BJ) against r²SCAN+rVV10": {"on_each_member's_sign": {"agree": 2, "disagree": 0}, "on_each_pair's_order": {"agree": 1, "disagree": 0}, "mean_difference": 0.05, "mean_absolute_difference_as_percent_of_the_mean_size": 8.5, "mean_absolute_difference_in_changes_between_members_as_percent_of_their_mean_size": 9.8}, "rev-vdW-DF2 against r²SCAN+rVV10": {"on_each_member's_sign": {"agree": 2, "disagree": 0}, "on_each_pair's_order": {"agree": 1, "disagree": 0}, "mean_difference": 0.06, "mean_absolute_difference_as_percent_of_the_mean_size": 10.3, "mean_absolute_difference_in_changes_between_members_as_percent_of_their_mean_size": 0.0}, "RPBE against r²SCAN+rVV10": {"on_each_member's_sign": {"agree": 2, "disagree": 0}, "on_each_pair's_order": {"agree": 1, "disagree": 0}, "mean_difference": 0.465, "mean_absolute_difference_as_percent_of_the_mean_size": 79.5, "mean_absolute_difference_in_changes_between_members_as_percent_of_their_mean_size": 7.3}}}, {"quantity": "the saddle's energy from the gas, in eV", "methods_and_checks": ["Plane-wave PAW DFT on slabs in the DFT code, with no zero-point terms. A learned potential proposed the structures, r²SCAN+rVV10 converged them, and any other method is a single point on those. This sort of step missed our check against measurements. Against 4 measured apparent activation energies, of silanes with silica's OH and of water with Al–CH₃, with zero-point terms added, r²SCAN+rVV10 was off by 0.27 eV on average (31% of their mean size), and too low in 2. On the same structures the error was 0.26 eV (30%) in HSE06-D3(BJ), 0.28 eV (33%) in rev-vdW-DF2, 0.48 eV (56%) in RPBE. Of 5 differences over 0.3 eV between those cases, r²SCAN+rVV10 had the right sign in 3, and was off by 0.45 eV (55%) on average. One reference was measured in supercritical CO₂, and one is our slope through two measured rates. No barrier of a metal precursor, or on a nitride, was checked. As a rough test of energies, one molecule's ligand exchanges in r²SCAN+rVV10 released this share of a whole cycle's measured heat, which includes the film's condensation: 72% for Al₂O₃. RPBE has no dispersion term, so can put a state that dispersion binds, as it does a large adsorbed molecule, far too high. The methods' agreement is therefore also counted without it."], "members": [{"member": "SiH(NMe₂)₃", "note": "Its own record lists a doubt. Its path starts with one bond already parted, for which no saddle was located.", "r²SCAN+rVV10": -0.77, "HSE06-D3(BJ)": -0.78, "rev-vdW-DF2": -0.63, "RPBE": 0.72}, {"member": "SiMe₃(NMe₂)", "note": "Its own record lists a doubt. Its path starts with one bond already parted, for which no saddle was located.", "r²SCAN+rVV10": -0.53, "HSE06-D3(BJ)": -0.48, "rev-vdW-DF2": -0.41, "RPBE": 0.93}], "agreement": {"margin": 0.03, "all methods but RPBE": {"on_each_member's_sign": {"agree": 2, "disagree": 0}, "on_each_pair's_order": {"agree": 1, "disagree": 0}}, "all methods": {"on_each_member's_sign": {"agree": 0, "disagree": 2}, "on_each_pair's_order": {"agree": 1, "disagree": 0}}, "HSE06-D3(BJ) against r²SCAN+rVV10": {"on_each_member's_sign": {"agree": 2, "disagree": 0}, "on_each_pair's_order": {"agree": 1, "disagree": 0}, "mean_difference": 0.02, "mean_absolute_difference_as_percent_of_the_mean_size": 4.6, "mean_absolute_difference_in_changes_between_members_as_percent_of_their_mean_size": 25.0}, "rev-vdW-DF2 against r²SCAN+rVV10": {"on_each_member's_sign": {"agree": 2, "disagree": 0}, "on_each_pair's_order": {"agree": 1, "disagree": 0}, "mean_difference": 0.13, "mean_absolute_difference_as_percent_of_the_mean_size": 20.0, "mean_absolute_difference_in_changes_between_members_as_percent_of_their_mean_size": 8.3}, "RPBE against r²SCAN+rVV10": {"on_each_member's_sign": {"agree": 0, "disagree": 2}, "on_each_pair's_order": {"agree": 1, "disagree": 0}, "mean_difference": 1.48, "mean_absolute_difference_as_percent_of_the_mean_size": 226.9, "mean_absolute_difference_in_changes_between_members_as_percent_of_their_mean_size": 12.5}}}, {"quantity": "the reaction energy, in eV", "methods_and_checks": ["Plane-wave PAW DFT on slabs in the DFT code, with no zero-point terms. A learned potential proposed the structures, r²SCAN+rVV10 converged them, and any other method is a single point on those. This sort of step missed our check against measurements. Against 4 measured apparent activation energies, of silanes with silica's OH and of water with Al–CH₃, with zero-point terms added, r²SCAN+rVV10 was off by 0.27 eV on average (31% of their mean size), and too low in 2. On the same structures the error was 0.26 eV (30%) in HSE06-D3(BJ), 0.28 eV (33%) in rev-vdW-DF2, 0.48 eV (56%) in RPBE. Of 5 differences over 0.3 eV between those cases, r²SCAN+rVV10 had the right sign in 3, and was off by 0.45 eV (55%) on average. One reference was measured in supercritical CO₂, and one is our slope through two measured rates. No barrier of a metal precursor, or on a nitride, was checked. As a rough test of energies, one molecule's ligand exchanges in r²SCAN+rVV10 released this share of a whole cycle's measured heat, which includes the film's condensation: 72% for Al₂O₃. RPBE has no dispersion term, so can put a state that dispersion binds, as it does a large adsorbed molecule, far too high. The methods' agreement is therefore also counted without it."], "members": [{"member": "SiH(NMe₂)₃", "note": "Its own record lists a doubt.", "r²SCAN+rVV10": -1.2, "HSE06-D3(BJ)": -1.26, "rev-vdW-DF2": -1.06, "RPBE": -0.55}, {"member": "SiMe₃(NMe₂)", "note": "Its own record lists a doubt.", "r²SCAN+rVV10": -1.07, "HSE06-D3(BJ)": -1.17, "rev-vdW-DF2": -0.97, "RPBE": -0.67}], "agreement": {"margin": 0.03, "all methods but RPBE": {"on_each_member's_sign": {"agree": 2, "disagree": 0}, "on_each_pair's_order": {"agree": 1, "disagree": 0}}, "all methods": {"on_each_member's_sign": {"agree": 2, "disagree": 0}, "on_each_pair's_order": {"agree": 0, "disagree": 1}}, "HSE06-D3(BJ) against r²SCAN+rVV10": {"on_each_member's_sign": {"agree": 2, "disagree": 0}, "on_each_pair's_order": {"agree": 1, "disagree": 0}, "mean_difference": -0.08, "mean_absolute_difference_as_percent_of_the_mean_size": 7.0, "mean_absolute_difference_in_changes_between_members_as_percent_of_their_mean_size": 30.8}, "rev-vdW-DF2 against r²SCAN+rVV10": {"on_each_member's_sign": {"agree": 2, "disagree": 0}, "on_each_pair's_order": {"agree": 1, "disagree": 0}, "mean_difference": 0.12, "mean_absolute_difference_as_percent_of_the_mean_size": 10.6, "mean_absolute_difference_in_changes_between_members_as_percent_of_their_mean_size": 30.8}, "RPBE against r²SCAN+rVV10": {"on_each_member's_sign": {"agree": 2, "disagree": 0}, "on_each_pair's_order": {"agree": 0, "disagree": 1}, "mean_difference": 0.525, "mean_absolute_difference_as_percent_of_the_mean_size": 46.3, "mean_absolute_difference_in_changes_between_members_as_percent_of_their_mean_size": 192.3}}}]}